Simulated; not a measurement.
{"formula": "NiPdF6", "space_group": "R-3", "property": "lattice thermal conductivity", "of": {"temperature_K": 600}, "method": {"name": "the phonons' Boltzmann equation with three-phonon, four-phonon and isotope scattering but none by spins, and wave-like tunnelling between branches, on forces from r²SCAN+U", "program": "The DFT code, phono3py 4.13 and FourPhonon 1.3, with our own scripts for the force constants", "known_error": "In our test of r²SCAN near 300 K on 7 crystals with such strongly damped phonons, it was typically a factor of 1.4 from the measured value, and mostly too low. None of those was a metal or a magnet, or held hydrogen."}, "notes": ["Ni and Pd are ordered here on sites with like surroundings, over which a real sample may mix them at random. The conductivity is the ordered model's. Scattering by disorder is left out, so the disordered alloy's may be several times lower, above all where it mixes unlike masses.", "The conductivity is a mean over directions, for the perfect lattice as it is at 0 K, whether or not that survives to this temperature.", "The force constants were fitted to the forces in 170 randomly displaced supercells, with Born charges found by perturbation theory with PBEsol+U, on the crystal as relaxed in that, with a U of 6.2 eV on Ni.", "The forces are those of the ferromagnetic state that was calculated, at 0 K. Heat that the spins carry is left out, and so is their scattering of phonons. That scattering would lower the lattice's part, above all where the spins are disordered. In our test at 300 K, MnF₂, MnO and MnTe, and NiO and Fe₂O₃ with a U, came out at 0.7 to 1.4 times their measured conductivities, but Cr₂O₃ at 3.4 times.", "The strongest bonds set the cubic forces' share, which says little of a loosely held atom.", "The carriers' medians are weighted by the heat that each mode carries, and that of the free path needn't be the product of the other two. These medians follow whichever modes still carry the heat, so more scattering can raise them.", "Branches are counted from the lowest at each wavevector.", "The phonons' mesh has 1,089 wavevectors, and a listed mode's share of the heat is that of all its equivalent wavevectors together. The modes nearest Γ also stand for the longer waves that the mesh misses, so their shares, and those of the lowest frequencies, depend on the mesh.", "Tunnelling between branches is in the conductivity, and is left out of the shares of the heat and of the medians.", "The grains' walls are taken to scatter every phonon. The values by axis within one grain have the bulk crystal's tunnelling.", "The heat capacity and the diffusivity too are the vibrations' alone.", "Wavevectors q are in the reciprocal axes of the conventional cell.", "The remaining notes are on the crystal's structure and ground state.", "In our tests on five chlorides and bromides, the gap in r²SCAN with a U was up to 1.5 eV too narrow. We have tested no fluoride, whose gap may be several eV too narrow.", "r²SCAN+U can choose the wrong magnetic order, or give one to a crystal that really has none."], "caution": "Some of these results are doubtful; see the notes after them.", "structure": {"cell": {"a": 4.897, "c": 13.543}, "sites": [["Ni", "3a", 0, 0, 0], ["Pd", "3b", 0, 0, 0.5], ["F", "18f", -0.0077, 0.3449, 0.751]], "relaxed_in": "r²SCAN+U (U = 2.4 eV on Ni)", "starting_structure": "a calculated one from the Materials Cloud three-dimensional crystals database, as copied in the data set Massive Atomic Diversity"}, "values": {"conductivity_W_per_m_K": 5.9, "conductivity_by_axis_W_per_m_K": {"a": 5.2, "b": 5.2, "c": 7.3}, "isotopically_pure_conductivity_W_per_m_K": 5.9, "conductivity_in_100_nm_grains_W_per_m_K": 4.8, "conductivity_by_axis_within_one_100_nm_grain_W_per_m_K": {"a": 4.2, "b": 4.2, "c": 5.9}, "frequency_below_which_heat_is_carried_in_100_nm_grains_cm-1": {"50%": 78, "90%": 179}, "percent_of_heat_by_the_lowest_three_branches_in_100_nm_grains": 85, "lattice_thermal_diffusivity_mm2_per_s": 1.8, "isochoric_heat_capacity_MJ_per_m3_K": 3.33, "heat_carriers": {"median_free_path_nm": 16, "median_speed_km_per_s": 3.2, "median_lifetime_ps": 5.0, "percent_of_heat_capacity_that_carries_half_the_heat": 2.0}, "frequency_below_which_heat_is_carried_cm-1": {"50%": 71, "90%": 155}, "percent_of_heat_by_frequency_cm-1": {"0 to 25": 8, "25 to 50": 22, "50 to 75": 23, "75 to 100": 24, "100 to 125": 10, "125 to 150": 2, "150 to 175": 2, "175 to 200": 2, "200 to 225": 1, "225 to 250": 0, "over 250": 5}, "percent_of_heat_by_branch": {"1": 38, "2": 31, "3": 19, "4": 1, "5": 1, "6": 3, "7 to 24": 8}, "modes_that_carry_the_most_heat": [{"branch": 1, "at": "q = (1/11, 0, 0)", "equivalent_wavevectors": 6, "frequency_cm-1": 19, "speed_km_per_s": 3.6, "lifetime_ps": 36, "percent_of_heat": 3.5}, {"branch": 2, "at": "q = (1/11, 0, 0)", "equivalent_wavevectors": 6, "frequency_cm-1": 21, "speed_km_per_s": 4.3, "lifetime_ps": 23, "percent_of_heat": 3.1}, {"branch": 3, "at": "q = (1/11, 0, 0)", "equivalent_wavevectors": 6, "frequency_cm-1": 32, "speed_km_per_s": 5.2, "lifetime_ps": 13, "percent_of_heat": 2.5}, {"branch": 1, "at": "q = (0, 1/11, 1/3)", "equivalent_wavevectors": 6, "frequency_cm-1": 25, "speed_km_per_s": 3.0, "lifetime_ps": 30, "percent_of_heat": 1.9}, {"branch": 2, "at": "q = (0, 1/11, 1/3)", "equivalent_wavevectors": 6, "frequency_cm-1": 27, "speed_km_per_s": 3.4, "lifetime_ps": 20, "percent_of_heat": 1.7}, {"branch": 3, "at": "q = (0, 0, 1/3)", "equivalent_wavevectors": 2, "frequency_cm-1": 39, "speed_km_per_s": 4.8, "lifetime_ps": 18, "percent_of_heat": 1.4}, {"branch": 1, "at": "q = (1/11, 0, 1/3)", "equivalent_wavevectors": 6, "frequency_cm-1": 23, "speed_km_per_s": 2.2, "lifetime_ps": 38, "percent_of_heat": 1.3}, {"branch": 3, "at": "q = (1/11, 0, 1/3)", "equivalent_wavevectors": 6, "frequency_cm-1": 52, "speed_km_per_s": 4.8, "lifetime_ps": 7.1, "percent_of_heat": 1.2}], "heat_capacity_weighted_anharmonic_linewidth_percent_of_frequency": 4.4, "cubic_forces_at_classical_thermal_displacements_percent_of_harmonic": 24, "four_phonon_percent_of_heat_carrying_phonons_scattering": 13, "tunnelling_percent_of_conductivity": 7}, "ground_state": {"method": "r²SCAN+U", "program": "dft", "energy_above_hull_meV_per_atom": 0, "magnetic_order": "ferromagnetic"}, "notes_on_the_results": {"notes": ["The conductivity would be 15% higher without four-phonon scattering, and 1% lower in the relaxation-time approximation.", "Our own correction for the longest sound waves, which phono3py's mesh samples poorly, gives 8% of the conductivity.", "Tunnelling isn't calculated again for the mean values without four-phonon scattering, with one isotope of each element and in grains, but is held at 0.44 W/(m K).", "By the fitted force constants, the lowest optical mode at Γ is 159 cm⁻¹, with 100% of its kinetic energy on F; and the lowest mode of the waves that double the cell, at q = (0, 1/2, 1), is 85 cm⁻¹, with 43% of its kinetic energy on Pd, 34% on F and 24% on Ni.", "At 600 K its phonons are strongly damped. Heat then also shifts their frequencies, which is left out, and can change the value by a third or more.", "A separate calculation of its harmonic spectrum, by frozen waves, found no imaginary mode at its own wavevectors."]}, "run_times": {"this_property": ["Drawing of randomly displaced supercells: 2 s on 4 vCPUs (AMD EPYC).", "r²SCAN+U single point, 120 runs (spin-polarised): from 10 s (32 atoms, 12 k-points) to 40 s (40 atoms, 12 k-points) on 16 vCPUs (AMD EPYC), summing to 40 min.", "r²SCAN+U single point, 54 runs (spin-polarised): from 13 s (24 atoms, 9 k-points) to 55 s (40 atoms, 6 k-points) on 4 vCPUs (AMD EPYC), summing to 23 min.", "PBEsol+U single point, 2 runs (8 atoms, spin-polarised): 8 s (100 k-points) and 11 s (432 k-points) on 4 vCPUs (AMD EPYC).", "PBEsol+U relaxation (8 atoms, 100 k-points, spin-polarised, 6 steps): 10 s on 4 vCPUs (AMD EPYC).", "PBEsol+U single point with band energies, 3 runs (8 atoms, 432 k-points, spin-polarised): from 8 s (bands at 48 k-points) to 21 s (bands at 139 k-points) on 4 vCPUs (AMD EPYC), summing to 44 s.", "PBEsol+U DFPT permittivity and Born charges with their ground state (8 atoms, 196 k-points, 256-point k-mesh for the field's response in a reduced basis, 840-point k-mesh for the sum of the electric susceptibility, spin-polarised): 1.7 min on 16 vCPUs (AMD EPYC).", "phono3py and FourPhonon, phonon Boltzmann transport with three-phonon scattering and randomly sampled four-phonon processes, after a fit of force constants to given forces (8 atoms, 1,089 three-phonon q-points): 2.4 min on 16 vCPUs (AMD EPYC).", "Together these used 13 vCPU-hours."]}}